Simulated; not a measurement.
{"formula": "Sr8Au2Zn", "space_group": "C2/m", "property": "electric field gradients and quadrupole couplings", "method": {"name": "r²SCAN", "program": "dft", "known_error": "These runs use the DFT code's usual PAW data, as the ground state did."}, "notes": ["The gradients are for atoms at rest. Vzz is the tensor's principal value of largest size. A coupling is the size of eQVzz/h, for the isotope's tabulated quadrupole moment Q (Stone, IAEA, INDC(NDS)-0833, 2021). A site's number counts its element's sites in the structure's order.", "Spin–orbit coupling is left out, which can move the gradients at and beside Au. In our tests it moved some heavy elements' by next to nothing, and Bi's in Bi₂Se₃ by over half.", "The gradients are those of the magnetic state, whose order, uneven filling of the orbitals or slight distortion can give a site a gradient or an asymmetry that the structure's symmetry forbids. Where it makes a site's atoms differ, the largest is given. An NQR line leaves out the hyperfine field of that order, which would split it."], "caution": "Some of these results are doubtful; see the notes after them.", "structure": {"cell": {"a": 21.166, "b": 5.309, "c": 7.912, "beta": 104.88}, "sites": [["Sr", "4i", 0.0917, 0, 0.4414], ["Sr", "4i", 0.1731, 0, 0.9691], ["Sr", "4i", 0.2874, 0, 0.666], ["Sr", "4i", 0.4568, 0, 0.1973], ["Au", "4i", 0.3093, 0, 0.2797], ["Zn", "2a", 0, 0, 0]], "relaxed_in": "r²SCAN", "starting_structure": "a calculated one from the Alexandria database"}, "values": {"sites": {"Sr1": {"Vzz_1e21_V_per_m2": -3.24, "asymmetry": 0.02, "isotope": "87Sr", "quadrupole_coupling_size_MHz": 23.9, "highest_NQR_line_MHz": 3.98}, "Sr2": {"Vzz_1e21_V_per_m2": -0.98, "asymmetry": 0.47, "isotope": "87Sr", "quadrupole_coupling_size_MHz": 7.23, "highest_NQR_line_MHz": 1.18}, "Sr3": {"Vzz_1e21_V_per_m2": -1.01, "asymmetry": 0.65, "isotope": "87Sr", "quadrupole_coupling_size_MHz": 7.46, "highest_NQR_line_MHz": 1.2}, "Sr4": {"Vzz_1e21_V_per_m2": 2.39, "asymmetry": 0.58, "isotope": "87Sr", "quadrupole_coupling_size_MHz": 17.7, "highest_NQR_line_MHz": 2.86}, "Au": {"Vzz_1e21_V_per_m2": 0.43, "asymmetry": 0.06, "Vzz_axis": "at 54° to its shortest bond (to Sr)", "isotope": "197Au", "quadrupole_coupling_size_MHz": 5.68, "highest_NQR_line_MHz": 2.84}, "Zn": {"Vzz_1e21_V_per_m2": 3.69, "asymmetry": 0.54, "isotope": "67Zn", "quadrupole_coupling_size_MHz": 10.9, "highest_NQR_line_MHz": 3.1}}}, "ground_state": {"method": "r²SCAN", "program": "dft", "energy_above_hull_meV_per_atom": 85, "magnetic_order": "ferromagnetic", "kind_of_order_is_decided_in_this_method": false}, "notes_on_the_results": {"notes": ["At Au, a coarser mesh of k-points changes the gradient by 14%.", "The gradient at Au is less sure than the known error says. Those of linear gold(I) were 11 to 38% too small, and those of square-planar gold(III) up to 1.9 mm/s off, most of all where the measured one is near zero.", "At Sr1, Sr2, Sr3, Sr4 and Zn, a coarser mesh of k-points may change the gradient by up to a quarter, or by 0.04 × 10²¹ V/m² where it is small.", "The remaining notes are on the crystal's structure and ground state.", "The magnetic order is undecided, since no order with opposed spins was tried. DFT often gives a metal weak moments that the real one lacks, so this one's may not be real."]}, "run_times": {"this_property": ["r²SCAN single point with electric field gradients (11 atoms, 480 k-points, spin-polarised): 2.0 min on 16 vCPUs (Intel Xeon).", "r²SCAN single point with electric field gradients on a coarser k-mesh as a check (11 atoms, 225 k-points, spin-polarised): 85 s on 16 vCPUs (Intel Xeon).", "Together these used 54 vCPU-minutes."]}}